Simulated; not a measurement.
{"formula": "IrP2", "space_group": "P2_1/c", "property": "doping limits", "method": {"name": "r²SCAN supercells of the charged native defects, at one k-point, corrected for their size, and set against HSE06's band edges", "program": "VASP 6.6.1, with our DFT code for the band edges and the permittivity, and pydefect 0.10.1 for the correction", "known_error": "Where two crystals' limits differed by 0.75 eV or more, the one with the lower value had reached the higher measured carrier density in 26 of 26 p-type pairs, mostly against three oxides, and 36 of 47 n-type ones, and in wide gaps the limits can be too hopeful by 0.7 eV or more."}, "notes": ["A limit is the Fermi level at which the first of these native defects costs nothing, and says nothing of whether a dopant dissolves or is shallow."], "structure": {"cell": {"a": 5.771, "b": 5.806, "c": 5.87, "beta": 111.32}, "sites": [["Ir", "4e", 0.2278, 0.0011, 0.2085], ["P", "4e", 0.1654, 0.1235, 0.8119], ["P", "4e", 0.3422, 0.6183, 0.1298]], "relaxed_in": "r²SCAN", "starting_structure": "a calculated one from the Materials Project"}, "values": {"host_band_gap_eV": 1.17, "p_type_limit_above_valence_band_eV": -1.11, "n_type_limit_below_conduction_band_eV": -1.27, "growth_for_these_limits": "the best for each doping"}, "ground_state": {"method": "r²SCAN", "program": "our DFT code", "energy_above_hull_meV_per_atom": 0, "magnetic_order": "none"}, "notes_on_the_results": {"notes": ["The limits are from vacancies of Ir and P; the vacancy of a whole P₂ group; interstitial Ir and P; the antisites Ir on P and P on Ir. Net charges are in brackets, with any spin. The elements' usual charges are no guide here, so each is taken with its electrons paired at growing charges of both signs, up to one that is too great for it, and beyond 4 only as far as its ions' full charges lead. Unpaired electrons are tried where one of those states has a level for them. A listed state needn't be the defect's stable one anywhere in the gap, and at a high charge may include carriers that the host traps beside it. A defect that rebuilds its bonds in a way that wasn't calculated may cost less, which would make a limit too hopeful. No group was calculated as an interstitial. The supercell has 72 atoms, and its images lie 11.0 Å apart. There, at one mean-value k-point, away from Γ, VASP relaxed 126 defect structures with PBEsol, and then, with r²SCAN, each defect's best at each charge that it held. A relaxation stops, often at its first step in the second functional, once it is predicted to gain under 4 meV more in the first or 8 meV in the second, and that gain is counted. One that runs out of steps may have up to 50 meV left. The size correction (after Kumagai and Oba) uses a static permittivity of 20 to 22 by axis.", "Aligned by the mean electrostatic potential, HSE06's valence-band top lies 0.28 eV below r²SCAN's, and its conduction-band bottom 0.14 eV above r²SCAN's, whose gap is 0.75 eV with the supercell's settings. These values leave out spin–orbit coupling, which hardly changes the ground state's gap. The chemical potentials are bounded by the crystal's competing phases, calculated in our DFT code with r²SCAN at 0 K. Any lower form of its own formula is ignored.", "p-type limit: −1.11 eV, counted from the valence-band top into the gap, and so inside the band. Only with the Fermi level there would interstitial Ir (3+) and P on Ir (4+) cost nothing. This is in the growth that favours p-type doping most, with chemical potentials, counted from the elements at 0 K, of −0.52 eV for Ir and −0.98 eV for P.", "In that growth, with the Fermi level at the valence-band top, the formation energies, in the order in which the donors would pin it, are 3.32 eV for interstitial Ir (3+), 4.43 eV for P on Ir (4+), 4.59 eV for Ir on P (4+), 3.95 eV for P on Ir (3+, spin 1/2), 4.02 eV for Ir on P (3+, spin 1/2), 4.14 eV for the P vacancy (3+), 4.45 eV for interstitial P (3+), 3.04 eV for Ir on P (2+), 6.10 eV for the P₂ vacancy (4+), 3.63 eV for interstitial Ir (2+, spin 1/2), 5.53 eV for the P₂ vacancy (3+, spin 1/2), 3.74 eV for the P vacancy (2+, spin 1/2), 4.15 eV for P on Ir (2+), 6.43 eV for the Ir vacancy (3+), 2.38 eV for the P vacancy (+), 4.98 eV for interstitial P (2+, spin 1/2), 5.12 eV for the P₂ vacancy (2+), 2.74 eV for Ir on P (+, spin 1/2), 6.03 eV for the Ir vacancy (2+, spin 1/2), 4.07 eV for P on Ir (+, spin 1/2), 4.11 eV for interstitial Ir (+), 4.94 eV for the P₂ vacancy (+, spin 1/2), 5.60 eV for interstitial P (+) and 5.84 eV for the Ir vacancy (+). Where a defect costs more at a greater charge, by these energies it never takes that charge with the Fermi level in the gap. Interstitial Ir (3+) has 5 P at 2.21 to 2.62 Å and 2 Ir at 2.57 to 2.68 Å.", "n-type limit: −1.27 eV, counted from the conduction-band bottom into the gap, and so inside the band. Only with the Fermi level there would the P vacancy (3−) cost nothing. This is in the growth that favours n-type doping most, with chemical potentials, counted from the elements at 0 K, of −1.49 eV for Ir and −0.50 eV for P, in equilibrium with solid IrP₃ from the Materials Project.", "In that growth, with the Fermi level at the conduction-band bottom, the formation energies, in the order in which the acceptors would pin it, are 3.82 eV for the P vacancy (3−), 6.40 eV for the P₂ vacancy (5−, spin 1/2), 5.60 eV for the P₂ vacancy (4−), 3.34 eV for the P vacancy (2−, spin 1/2), 6.89 eV for Ir on P (4−), 5.19 eV for the P₂ vacancy (3−, spin 1/2), 5.47 eV for the Ir vacancy (3−), 6.19 eV for Ir on P (3−, spin 1/2), 6.60 eV for interstitial Ir (3−), 4.63 eV for Ir on P (2−), 4.69 eV for the P₂ vacancy (2−), 4.89 eV for the Ir vacancy (2−, spin 1/2), 7.48 eV for interstitial P (3−), 3.07 eV for the P vacancy (−), 6.35 eV for interstitial Ir (2−, spin 1/2), 6.71 eV for interstitial P (2−, spin 1/2), 4.25 eV for Ir on P (−, spin 1/2), 4.56 eV for the Ir vacancy (−, spin 1), 4.86 eV for the P₂ vacancy (−, spin 1/2), 5.81 eV for interstitial Ir (−) and 6.10 eV for interstitial P (−). Where a defect costs more at a greater charge, by these energies it never takes that charge with the Fermi level in the gap. Around the P vacancy (3−), its nearest P (at first 2.22 Å away) moves about 0.25 Å inwards, and its 3 nearest Ir (at first 2.33 Å away) move about 0.1 Å outwards.", "The P₂ vacancy (6+), the P₂ vacancy (5+), Ir on P (6+) and Ir on P (5+) are left out, since each doesn't hold that charge here, and takes electrons from the valence band or from distant atoms. P on Ir (2−) and P on Ir (−) are left out, since each doesn't hold that charge here, and gives electrons to the conduction band or to distant atoms. Whether a defect holds a charge was tested only in PBEsol or r²SCAN, so a state that is left out might be held with the Fermi level between r²SCAN's band edge and HSE06's. Both limits lie beyond r²SCAN's own band edges, so such a state could pin the Fermi level sooner. A hole or an electron in a wide orbital that is made of a band's own states is taken to move with that band's edge from r²SCAN to HSE06. The formation energies above include that change, which is 0.56 eV for the Ir vacancy (+), 1.13 eV for the Ir vacancy (3+), 0.85 eV for the Ir vacancy (2+, spin 1/2), 1.13 eV for the P vacancy (3+), 0.85 eV for the P vacancy (2+, spin 1/2), 1.13 eV for the P₂ vacancy (2+), 1.69 eV for the P₂ vacancy (4+), 1.41 eV for the P₂ vacancy (3+, spin 1/2), 0.85 eV for the P₂ vacancy (+, spin 1/2), 0.56 eV for Ir on P (2+), 0.56 eV for Ir on P (4+), 0.28 eV for Ir on P (+, spin 1/2), 0.28 eV for Ir on P (3+, spin 1/2), 0.56 eV for P on Ir (2+), 0.56 eV for P on Ir (4+), 0.28 eV for P on Ir (+, spin 1/2), 0.28 eV for P on Ir (3+, spin 1/2), 0.54 eV for the Ir vacancy (3−), 0.27 eV for the Ir vacancy (2−, spin 1/2), 0.27 eV for the P vacancy (3−), 0.14 eV for the P vacancy (2−, spin 1/2), 0.27 eV for the P₂ vacancy (4−), 0.27 eV for the P₂ vacancy (3−, spin 1/2), 0.54 eV for the P₂ vacancy (5−, spin 1/2), 0.14 eV for interstitial Ir (2−, spin 1/2), 0.27 eV for interstitial P (−), 0.54 eV for interstitial P (3−), 0.41 eV for interstitial P (2−, spin 1/2), 0.27 eV for Ir on P (2−), 0.27 eV for Ir on P (4−), 0.14 eV for Ir on P (−, spin 1/2) and 0.14 eV for Ir on P (3−, spin 1/2). Far inside a band, a charge state that wasn't calculated can form first. So may one that the defect doesn't hold at the band's edge. Such a limit can therefore be too hopeful, by up to about 1 eV.", "The remaining notes are on the crystal's structure and ground state.", "At its size, the gap in r²SCAN is typically 20 to 40% too narrow, by our tests, and can be under half the real one."]}, "run_times": {"this_property": ["Our DFT code, r²SCAN single point (12 atoms, 48 k-points): 7 s on 4 vCPUs (AMD EPYC).", "Our DFT code, HSE06 single point with band energies (12 atoms, 80 k-points, bands at 5 k-points): 1.7 min on 16 vCPUs (AMD EPYC).", "Our DFT code, r²SCAN single point with band energies (12 atoms, 96 k-points, bands at 4 k-points): 13 s on 4 vCPUs (AMD EPYC).", "Our DFT code, r²SCAN DFPT Γ-point phonons, permittivity and Born charges with their ground state (12 atoms, 80 k-points, further k-points of its own for the field's response): 34 s on 16 vCPUs (AMD EPYC).", "pydefect, finite-size charge corrections, 181 runs: 1 to 3 s each on 4 vCPUs (AMD EPYC), summing to 6.2 min.", "Its runs, timed or not, include those on the perfect crystal, and any on an element, but not those behind its hull of competing phases."]}}